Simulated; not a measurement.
{"material": "amorphous SiO₂/largely crystalline HfO₂ with an oxide layer of 75% Yb and 25% In", "family": "dipole layers between amorphous silica and largely crystalline hafnia", "design": {"dopant": "Yb", "codopant": "In", "share": 25}, "added_cations_1e14_per_cm2": {"In": 1.81, "Yb": 5.44}, "method": "Learned potentials made this structure. NEP89 quenched the two films, and PET-MAD relaxed them, and then, with every mass set to 25 u, melted the middle of the stack at 5000 K, held it at 3200 K for 4.5 ps, cooled it to 1400 K in 9 ps and then to 100 K, and relaxed it. r²SCAN in VASP at 420 eV (PAW, Γ point, dipole correction) then relaxed it for up to 12 steps, towards 0.12 eV/Å. Atoms tagged 0 stayed where the potentials put them, and those tagged 2 moved as one body. A threshold shift is the vacuum step of a blank, which is the same stack with a layer of HfO₂, less this stack's. The learned potential is poor for open 4f shells, so it melted Lu in place of Yb, and only the DFT relaxation tells the two apart. There Yb is trivalent, with its 4f electrons held in the core, so their levels are left out of the gap. Our DFT code has no PAW file of Eu, Gd or Yb with 4f in the core, so VASP calculated these cells. The undoped ones are our DFT code's.", "check_against_measurements": "This method missed its check: for six elements, differences between mean shifts were 0.32 V off, where 0.25 was allowed and predicting no change gives 0.44. That supports a large change's direction, and not its size. The other quantities are unchecked. No measured shift was compared for In. No measured shift was compared for Yb.", "limits": "There is no silicon channel, gate metal or fixed charge, and the layer was put at the interface by hand. The potentials have no explicit long-range electrostatics. PET-MAD's energies favour large dipoles more than r²SCAN's do, so it probably exaggerates differences between layers. The slab's free faces can set its gap. The melt's height is fixed by an assumed volume for each oxide, which the added thickness mostly repeats.", "note": "This is one small glass. Its step scatters from glass to glass by 0.6 to 1.2 V, depending on the layer, so only the mean of many is a prediction. A state's shares are of its weight inside VASP's PAW spheres, and another division would give other shares.", "zero_of_the_shifts": "The blank only adds HfO₂ to HfO₂, which should shift nothing, yet its vacuum step lies 0.26 ± 0.05 V from that of the stack with no layer, for an unknown cause. So the zero of these shifts is unsure by about that much, and those from the blank were mostly more negative than the measured ones. This layer's mean shift is negative from the blank and positive from the stack with no layer, so the calculation doesn't show which way it moves a threshold.", "threshold_shift_of_all_cells_V": {"mean": -0.165, "standard_error": 0.072, "cells": 125, "mean_from_the_stack_with_no_layer": 0.103}, "r2SCAN": {"vacuum_step_hafnia_less_silica_eV": -1.728, "slab_gap_eV": 3.791, "highest_filled_state_shares": {"O": 0.94, "Si": 0.01, "Hf": 0.01, "In": 0.01, "Yb": 0.04}, "lowest_empty_state_shares": {"O": 0.32, "Si": 0.02, "Hf": 0.23, "In": 0.37, "Yb": 0.06}, "threshold_shift_V": -0.271, "largest_force_left_eV_per_angstrom": 0.491, "dopants": {"In": {"effective_coordination_number": 5.03, "oxygen_bond_angstrom": 2.179, "share_of_its_oxygens_on_Si": 0.27, "share_of_its_oxygens_on_Hf": 0.73}, "Yb": {"effective_coordination_number": 5.21, "oxygen_bond_angstrom": 2.211, "share_of_its_oxygens_on_Si": 0.46, "share_of_its_oxygens_on_Hf": 0.64}}, "Si_O_Si_bridges": 41, "oxygens_on_one_Si": 14, "O_O_bonds": 0}, "HSE06_on_that_structure": {"slab_gap_eV": 4.93}, "structure_from_the_learned_potentials": {"cell_angstrom": [10.5, 10.5, 29.0], "elements": "O O O O Si O O Si O O O Si O O Si O O Si O O O O O O O O O O Si O Si O Si O O Si O Si O O O O Si O Si O O Si O O Si Si Si O O Si O O O O O Si Si O Si Si O Si Si Si O O O O O O O O O O O Hf Hf O Hf Hf O O O O O O O O O O O O O Hf O Hf O Hf O O O Hf O O O O Hf O O O O O Hf O Hf O Hf Hf Hf Hf Hf Hf Hf Hf O O O Hf Hf O O Hf O O O Hf O Hf O In In O O Yb O Yb O O Yb O O O O Yb O Yb Yb O", "tags": "10111101010011110011001101001001100010001001010101010111000000010100100111211111222121211122212122222212121112221111221211211111212212222222111211111111111111111111", "positions_angstrom": [[1.222, 2.003, 9.855], [8.316, 8.392, 5.438], [4.989, 4.54, 12.295], [1.626, 0.594, 11.963], [1.31, 2.137, 11.506], [8.715, 4.793, 12.182], [6.318, 6.711, 5.259], [10.076, 5.212, 16.179], [1.421, 1.264, 5.513], [6.065, 0.821, 10.585], [6.534, 1.057, 5.938], [5.37, 5.598, 5.951], [4.731, 9.216, 10.188], [4.401, 5.222, 9.655], [8.187, 6.16, 11.389], [10.271, 2.51, 12.05], [9.181, 1.003, 5.579], [1.27, 0.757, 8.81], [7.357, 0.365, 13.143], [7.658, 2.498, 11.651], [0.269, 9.429, 5.714], [5.67, 9.144, 5.746], [8.198, 7.317, 12.505], [3.202, 7.421, 9.103], [2.613, 5.385, 7.554], [6.676, 5.936, 10.82], [7.86, 4.992, 8.116], [8.038, 2.604, 7.296], [5.129, 5.535, 11.098], [3.978, 0.631, 5.714], [2.709, 4.539, 6.17], [9.131, 6.237, 10.038], [3.664, 8.087, 10.5], [3.137, 3.019, 6.467], [5.168, 0.045, 8.011], [8.206, 8.943, 8.338], [1.198, 9.884, 9.655], [0.126, 0.5, 6.097], [1.202, 4.577, 5.578], [2.591, 0.856, 7.883], [2.352, 3.15, 12.108], [9.595, 8.329, 7.76], [6.825, 8.054, 6.021], [4.344, 6.996, 11.544], [2.78, 1.459, 6.382], [5.411, 1.83, 13.071], [8.992, 4.563, 5.776], [2.962, 0.1, 14.979], [10.44, 6.802, 5.786], [0.274, 3.826, 15.882], [10.389, 5.257, 6.258], [1.236, 9.678, 11.286], [3.793, 6.082, 8.395], [10.394, 9.117, 11.881], [9.323, 3.638, 9.895], [6.578, 1.364, 12.036], [3.939, 5.173, 5.282], [8.042, 10.459, 7.773], [7.034, 8.044, 7.65], [0.086, 0.824, 7.709], [4.993, 6.322, 7.352], [9.786, 8.22, 6.144], [7.77, 4.099, 6.766], [7.346, 9.27, 9.717], [9.235, 4.966, 8.985], [5.882, 10.113, 9.51], [6.305, 4.276, 6.107], [5.329, 0.082, 6.388], [9.01, 3.343, 11.469], [7.97, 1.132, 6.661], [10.423, 5.112, 7.893], [2.477, 8.596, 11.47], [5.063, 4.829, 17.804], [9.788, 3.519, 20.099], [5.654, 7.067, 23.686], [9.878, 7.137, 19.932], [7.05, 7.297, 19.663], [5.709, 3.024, 15.446], [6.879, 10.156, 16.282], [1.734, 3.116, 19.093], [8.416, 1.816, 21.924], [1.696, 8.812, 23.313], [4.282, 0.064, 22.214], [0.63, 6.437, 15.712], [9.53, 3.566, 22.213], [5.768, 5.452, 19.571], [5.694, 5.31, 21.73], [6.95, 7.388, 16.794], [3.084, 3.831, 16.09], [7.49, 5.09, 18.534], [8.095, 7.062, 23.739], [2.844, 0.063, 23.737], [3.167, 5.314, 21.925], [10.234, 10.479, 14.915], [0.403, 7.065, 23.685], [1.606, 0.187, 19.673], [5.654, 3.563, 23.688], [0.446, 8.812, 21.728], [2.844, 3.563, 23.741], [1.695, 5.313, 23.313], [8.095, 0.063, 23.737], [6.948, 8.812, 23.314], [9.328, 8.906, 17.862], [1.696, 1.811, 23.313], [1.544, 8.666, 18.103], [0.444, 5.314, 21.727], [9.555, 0.126, 20.079], [0.17, 9.015, 19.518], [4.54, 7.022, 20.072], [3.167, 1.815, 21.924], [8.418, 8.813, 21.924], [8.415, 5.314, 21.923], [5.46, 8.577, 16.158], [3.74, 7.411, 16.025], [7.067, 2.223, 18.387], [4.063, 1.61, 18.175], [8.095, 3.565, 23.74], [5.694, 1.805, 21.731], [6.332, 1.223, 14.928], [0.444, 1.804, 21.729], [3.424, 3.649, 18.022], [4.392, 10.45, 20.12], [6.947, 1.812, 23.315], [5.675, 8.777, 19.674], [2.964, 10.24, 18.318], [0.271, 1.835, 19.589], [8.142, 0.577, 17.621], [8.374, 6.934, 18.225], [4.281, 3.565, 22.217], [5.57, 1.615, 19.562], [2.844, 7.063, 23.738], [5.695, 8.811, 21.73], [4.571, 9.018, 17.99], [9.532, 0.064, 22.212], [6.947, 5.313, 23.315], [3.167, 8.813, 21.923], [0.404, 3.565, 23.683], [4.282, 7.065, 22.214], [5.654, 0.064, 23.686], [0.403, 0.064, 23.685], [9.946, 5.641, 17.769], [2.571, 5.81, 16.062], [4.756, 3.559, 20.014], [9.532, 7.064, 22.211], [9.097, 8.101, 14.983], [7.046, 3.78, 16.869], [3.702, 7.527, 13.674], [2.495, 9.186, 14.299], [2.132, 0.122, 16.47], [7.626, 6.784, 14.522], [2.49, 1.549, 14.475], [9.059, 9.48, 13.372], [10.103, 1.309, 17.708], [8.022, 1.89, 15.995], [3.742, 3.469, 13.648], [2.346, 5.43, 18.112], [6.835, 10.377, 19.163], [3.046, 5.62, 14.082], [4.581, 10.476, 15.289], [0.652, 5.113, 19.48], [5.733, 7.836, 14.284], [0.347, 8.777, 16.08], [0.562, 1.748, 15.708], [8.49, 5.196, 15.716]]}, "structure_after_r2SCAN": {"cell_angstrom": [10.5, 10.5, 29.0], "elements": "O O O O Si O O Si O O O Si O O Si O O Si O O O O O O O O O O Si O Si O Si O O Si O Si O O O O Si O Si O O Si O O Si Si Si O O Si O O O O O Si Si O Si Si O Si Si Si O O O O O O O O O O O Hf Hf O Hf Hf O O O O O O O O O O O O O Hf O Hf O Hf O O O Hf O O O O Hf O O O O O Hf O Hf O Hf Hf Hf Hf Hf Hf Hf Hf O O O Hf Hf O O Hf O O O Hf O Hf O In In O O Yb O Yb O O Yb O O O O Yb O Yb Yb O", "tags": "10111101010011110011001101001001100010001001010101010111000000010100100111211111222121211122212122222212121112221111221211211111212212222222111211111111111111111111", "positions_angstrom": [[1.147, 1.986, 9.848], [8.316, 8.392, 5.438], [5.016, 4.513, 12.282], [1.394, 0.51, 11.929], [1.247, 2.085, 11.49], [8.641, 4.886, 12.165], [6.318, 6.711, 5.259], [9.978, 4.934, 15.864], [1.421, 1.264, 5.513], [6.134, 0.929, 10.407], [6.534, 1.057, 5.938], [5.37, 5.598, 5.951], [4.778, 9.263, 10.243], [4.321, 5.141, 9.623], [8.096, 6.179, 11.243], [10.269, 2.602, 12.085], [9.181, 1.003, 5.579], [1.27, 0.757, 8.81], [7.281, 0.265, 12.94], [7.649, 2.542, 11.714], [0.269, 9.429, 5.714], [5.67, 9.144, 5.746], [7.977, 7.381, 12.283], [3.276, 7.469, 9.052], [2.613, 5.385, 7.554], [6.629, 5.827, 10.652], [7.86, 4.992, 8.116], [8.038, 2.604, 7.296], [5.093, 5.457, 11.032], [3.978, 0.631, 5.714], [2.709, 4.539, 6.17], [9.12, 6.274, 9.977], [3.71, 8.11, 10.462], [3.137, 3.019, 6.467], [5.168, 0.045, 8.011], [8.206, 8.943, 8.338], [1.205, 9.858, 9.603], [0.126, 0.5, 6.097], [1.202, 4.577, 5.578], [2.591, 0.856, 7.883], [2.398, 3.005, 12.02], [9.595, 8.329, 7.76], [6.825, 8.054, 6.021], [4.339, 6.939, 11.448], [2.78, 1.459, 6.382], [5.323, 1.712, 12.888], [8.992, 4.563, 5.776], [2.838, -0.156, 14.773], [10.44, 6.802, 5.786], [0.149, 3.534, 15.588], [10.389, 5.257, 6.258], [1.178, 9.577, 11.213], [3.793, 6.082, 8.395], [10.36, 8.893, 11.727], [9.303, 3.671, 9.934], [6.561, 1.368, 11.904], [3.939, 5.173, 5.282], [8.042, 10.459, 7.773], [7.034, 8.044, 7.65], [0.086, 0.824, 7.709], [4.993, 6.322, 7.352], [9.786, 8.22, 6.144], [7.77, 4.099, 6.766], [7.358, 9.265, 9.721], [9.235, 4.966, 8.985], [5.904, 10.127, 9.474], [6.305, 4.276, 6.107], [5.329, 0.082, 6.388], [8.985, 3.404, 11.51], [7.97, 1.132, 6.661], [10.423, 5.112, 7.893], [2.499, 8.592, 11.418], [4.857, 4.592, 17.5], [9.622, 3.166, 19.754], [5.458, 6.723, 23.318], [9.693, 6.81, 19.593], [6.877, 6.985, 19.284], [5.563, 2.732, 15.251], [6.77, 9.87, 15.999], [1.576, 2.758, 18.75], [8.221, 1.471, 21.556], [1.501, 8.468, 22.944], [4.087, -0.281, 21.845], [0.543, 6.157, 15.447], [9.335, 3.221, 21.845], [5.606, 5.154, 19.222], [5.499, 4.966, 21.362], [6.848, 7.105, 16.446], [2.964, 3.558, 15.825], [7.334, 4.799, 18.187], [7.9, 6.717, 23.37], [2.649, -0.281, 23.369], [2.972, 4.97, 21.556], [10.119, 10.217, 14.65], [0.208, 6.721, 23.316], [1.425, -0.157, 19.37], [5.458, 3.219, 23.32], [0.251, 8.467, 21.359], [2.649, 3.219, 23.372], [1.5, 4.969, 22.944], [7.9, -0.282, 23.368], [6.753, 8.468, 22.945], [9.184, 8.591, 17.546], [1.501, 1.467, 22.944], [1.41, 8.347, 17.785], [0.249, 4.97, 21.358], [9.372, -0.206, 19.715], [0.004, 8.687, 19.165], [4.372, 6.705, 19.732], [2.972, 1.47, 21.556], [8.223, 8.468, 21.555], [8.22, 4.97, 21.554], [5.364, 8.297, 15.865], [3.652, 7.119, 15.792], [6.955, 1.896, 18.124], [3.934, 1.282, 17.852], [7.9, 3.22, 23.372], [5.499, 1.461, 21.362], [6.205, 0.95, 14.699], [0.248, 1.46, 21.36], [3.289, 3.318, 17.746], [4.219, 10.114, 19.782], [6.752, 1.467, 22.946], [5.516, 8.447, 19.331], [2.818, 9.91, 18.049], [0.123, 1.498, 19.247], [8.024, 0.252, 17.35], [8.236, 6.627, 17.884], [4.086, 3.22, 21.848], [5.424, 1.276, 19.217], [2.649, 6.718, 23.37], [5.5, 8.467, 21.362], [4.428, 8.724, 17.666], [9.337, -0.28, 21.843], [6.752, 4.969, 22.946], [2.972, 8.469, 21.555], [0.209, 3.221, 23.314], [4.087, 6.721, 21.845], [5.459, -0.28, 23.318], [0.208, -0.281, 23.316], [9.803, 5.331, 17.455], [2.47, 5.54, 15.852], [4.592, 3.224, 19.653], [9.337, 6.72, 21.843], [9.013, 7.817, 14.695], [6.988, 3.463, 16.586], [3.554, 7.284, 13.495], [2.288, 8.915, 14.172], [2.006, -0.108, 16.252], [7.492, 6.509, 14.251], [2.417, 1.306, 14.275], [8.892, 9.262, 13.122], [9.965, 1.0, 17.392], [7.892, 1.594, 15.74], [3.749, 3.29, 13.574], [2.187, 5.081, 17.859], [6.662, 10.04, 18.831], [2.921, 5.368, 13.896], [4.464, 10.181, 15.002], [0.474, 4.762, 19.151], [5.61, 7.616, 14.023], [0.262, 8.484, 15.726], [0.448, 1.468, 15.422], [8.396, 4.929, 15.395]]}, "run_times": ["melt and quench of 2 cells with the learned potential PET-MAD, 64 runs (164 atoms): 4,088 to 6,541 s each on 4 vCPUs (AMD EPYC).", "r²SCAN relaxation in VASP, 127 runs (164 atoms): 902 to 9,894 s each on 16 vCPUs (AMD EPYC, Intel Xeon).", "HSE06 single point in VASP, 4 runs (164 atoms): 1,234 to 2,274 s each on 16 vCPUs (AMD EPYC).", "r²SCAN relaxation in VASP, with no result as it passed its time limit: 24,004 s on 16 vCPUs (AMD EPYC)."]}